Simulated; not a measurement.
{"material": "amorphous SiO₂/largely crystalline HfO₂ with an oxide layer of Hg, at 3.6×10¹⁴ cations/cm²", "family": "thinner and thicker dipole layers between amorphous silica and largely crystalline hafnia", "design": {"dopant": "Hg", "codopant": null, "share": 50, "cations": 4}, "added_cations_1e14_per_cm2": {"Hg": 3.63}, "method": "Learned potentials made this structure. NEP89 quenched the two films, and PET-MAD relaxed them, and then, with every mass set to 25 u, melted the middle of the stack at 5000 K, held it at 3200 K for 4.5 ps, cooled it to 1400 K in 9 ps and then to 100 K, and relaxed it. r²SCAN at 500 eV (PAW, Γ point, dipole correction) then relaxed it for up to 12 steps, towards 0.12 eV/Å. Atoms tagged 0 stayed where the potentials put them, and those tagged 2 moved as one body. The undoped stacks' and crystalline oxides' values were calculated beforehand in the DFT code, with the same PAW files. A threshold shift is the vacuum step of a blank, which is the same stack with a layer of HfO₂, less this stack's. The blank's layer has as many cations as this one. What HSE06 adds to the blank is taken from a blank with eight. No cell was tested for whether bonds still join the silica to the hafnia.", "check_against_measurements": "At this dose the method failed its check. With La, Al and Y, mean shifts from the blank were 0.165 V off, where predicting no shift gives 0.166, though the three came out in the measured order. From the stack with no layer, which wasn't the check's zero, they were 0.05 V off. The measured values were interpolated or scaled from other doses, and the other elements and quantities are unchecked at this one. No measured shift was compared for Hg.", "limits": "There is no silicon channel, gate metal or fixed charge, and the layer was put at the interface by hand. The potentials have no explicit long-range electrostatics. PET-MAD's energies favour large dipoles more than r²SCAN's do, so it probably exaggerates differences between layers. The slab's free faces can set its gap. The melt's height is fixed by an assumed volume for each oxide, which the added thickness mostly repeats.", "note": "This is one small glass. Its step scatters from glass to glass by 0.6 to 1.2 V, depending on the layer, so only the mean of many is a prediction. A state's shares are as the DFT code divides it among the atoms, and another division would give other shares.", "zero_of_the_shifts": "The blank only adds HfO₂ to HfO₂, which should shift nothing, yet its vacuum step lies 0.21 ± 0.05 V from that of the stack with no layer, for an unknown cause. So the zero of these shifts is unsure by about that much, and those from the blank were mostly more negative than the measured ones.", "threshold_shift_of_all_cells_V": {"mean": -0.625, "standard_error": 0.087, "cells": 96, "mean_from_the_stack_with_no_layer": -0.365}, "r2SCAN": {"vacuum_step_hafnia_less_silica_eV": -0.693, "slab_gap_eV": 2.238, "highest_filled_state_shares": {"Si": 0.01, "O": 0.84, "Hf": 0.02, "Hg": 0.14}, "lowest_empty_state_shares": {"Si": 0.02, "O": 0.51, "Hf": 0.02, "Hg": 0.45}, "threshold_shift_V": -0.375, "largest_force_left_eV_per_angstrom": 0.126, "dopants": {"Hg": {"effective_coordination_number": 2.1, "oxygen_bond_angstrom": 2.061, "share_of_its_oxygens_on_Si": 0.4, "share_of_its_oxygens_on_Hf": 0.4}}, "Si_O_Si_bridges": 44, "oxygens_on_one_Si": 8, "O_O_bonds": 0}, "structure_from_the_learned_potentials": {"cell_angstrom": [10.5, 10.5, 28.0], "elements": "Si Si Si O O Si O Si O O O O O Si O Si O Si O O O Si O O Si O O O O O Si Si Si O Si Si O Si O O O O Si O Si O O O O O Si Si O O O Si Si O O O Si O O Si O O O O O O O O Hf O O O Hf O O O O O O O O O O O Hf Hf O O O O Hf O Hf Hf Hf Hf Hf O O O O Hf O Hf O Hf Hf O O O O Hf O O Hf O Hf Hf Hf O O Hf Hf O Hf Hf O O O O Hf O O O O O O O O O Hg O Hg O O Hg Hg O", "tags": "10000010011110101010001000001111110011000001101000111111111011110110100012221221221222211111122111212121121212221121112221122111221221211122122111111111", "positions_angstrom": [[4.918, 4.443, 11.127], [4.351, 6.326, 8.959], [2.448, 8.462, 8.11], [2.838, 4.144, 6.27], [7.627, 9.33, 5.412], [5.653, 1.527, 7.859], [5.152, 0.778, 9.162], [7.677, 0.293, 6.106], [6.146, 0.677, 6.54], [9.235, 4.792, 14.815], [4.826, 4.192, 12.71], [4.278, 5.891, 10.566], [5.89, 7.766, 12.252], [7.079, 5.138, 6.212], [7.343, 9.579, 10.827], [1.261, 4.443, 6.52], [1.316, 3.439, 10.515], [0.442, 7.311, 6.46], [4.59, 9.691, 11.011], [1.574, 8.473, 6.726], [0.241, 3.421, 5.718], [9.214, 2.897, 6.035], [8.381, 5.051, 12.337], [8.537, 1.519, 5.376], [8.112, 7.9, 6.042], [5.745, 7.101, 8.8], [7.882, 7.853, 7.663], [10.353, 6.924, 7.911], [9.276, 4.092, 9.992], [9.552, 0.03, 12.117], [0.119, 7.485, 9.457], [8.928, 10.035, 10.689], [8.038, 4.879, 10.745], [0.401, 6.051, 10.219], [7.291, 6.694, 8.652], [4.309, 4.074, 6.948], [6.297, 10.141, 13.137], [6.912, 0.146, 14.616], [3.362, 9.729, 8.458], [4.557, 2.524, 7.261], [8.149, 4.062, 5.651], [8.451, 0.153, 7.524], [8.473, 1.536, 8.393], [9.643, 8.638, 10.15], [3.886, 0.037, 9.774], [7.405, 5.312, 7.804], [1.495, 8.334, 9.407], [3.285, 7.091, 8.024], [7.002, 2.208, 8.462], [9.685, 7.836, 5.608], [6.021, 9.378, 11.747], [8.515, 3.989, 13.64], [8.004, 6.397, 10.074], [3.983, 3.246, 10.514], [9.269, 2.686, 12.976], [9.61, 1.134, 13.364], [1.904, 2.142, 14.05], [9.022, 0.901, 9.797], [0.634, 1.083, 13.968], [4.376, 4.826, 8.383], [2.608, 2.512, 10.952], [6.507, 4.318, 10.629], [2.564, 2.215, 12.54], [0.366, 4.478, 9.669], [0.984, 4.418, 8.139], [2.695, 1.026, 10.252], [3.18, 1.782, 15.045], [9.368, 2.627, 7.633], [7.114, 9.398, 15.648], [7.318, 6.586, 5.478], [1.026, 5.926, 5.882], [5.529, 4.662, 6.023], [0.647, 9.993, 18.402], [3.744, 6.488, 20.802], [6.231, 1.242, 22.561], [3.744, 9.988, 20.804], [5.179, 3.165, 14.469], [6.274, 6.489, 20.604], [1.026, 6.484, 20.625], [5.224, 4.749, 18.924], [6.23, 4.74, 22.558], [3.432, 1.234, 22.622], [4.92, 1.339, 18.939], [8.671, 8.236, 22.624], [0.986, 4.735, 22.581], [6.231, 8.245, 22.554], [9.0, 2.981, 20.81], [10.226, 3.148, 16.891], [6.23, 10.044, 18.462], [3.775, 8.071, 17.269], [5.091, 8.17, 18.978], [5.283, 2.986, 16.839], [1.345, 3.583, 14.455], [6.273, 9.995, 20.6], [2.283, 6.486, 22.205], [5.84, 1.257, 15.024], [0.966, 6.704, 18.5], [9.28, 4.909, 16.833], [10.118, 1.233, 21.104], [6.52, 2.87, 18.494], [7.524, 9.986, 22.189], [9.237, 8.033, 14.478], [1.028, 9.986, 20.624], [4.143, 4.653, 15.23], [1.997, 0.9, 17.739], [2.282, 2.984, 22.204], [7.82, 6.464, 16.737], [10.115, 4.733, 21.107], [7.51, 8.47, 18.24], [7.524, 6.486, 22.191], [2.283, 9.986, 22.205], [9.0, 9.984, 20.808], [10.217, 8.22, 19.068], [2.112, 8.543, 18.252], [6.275, 2.984, 20.602], [0.897, 2.812, 18.364], [3.215, 8.096, 15.388], [7.386, 1.132, 18.164], [7.523, 2.983, 22.19], [3.431, 8.236, 22.621], [4.862, 4.738, 21.085], [4.047, 4.764, 17.192], [6.582, 6.504, 18.369], [1.028, 2.98, 20.622], [3.746, 2.987, 20.806], [8.69, 8.329, 16.527], [3.783, 1.408, 17.054], [2.707, 6.164, 17.68], [4.861, 8.239, 21.083], [4.863, 1.238, 21.084], [2.792, 3.26, 17.73], [0.987, 8.237, 22.582], [8.67, 4.733, 22.622], [0.105, 4.801, 18.866], [10.116, 8.236, 21.107], [7.736, 4.457, 18.189], [10.296, 1.241, 19.05], [4.617, 10.013, 17.141], [0.987, 1.237, 22.582], [8.673, 1.232, 22.623], [10.347, 6.652, 16.848], [9.001, 6.485, 20.812], [3.43, 4.737, 22.62], [2.23, 7.088, 12.802], [2.037, 5.235, 13.617], [5.182, 6.554, 16.979], [0.566, 7.734, 13.701], [10.089, 9.656, 16.807], [8.433, 0.689, 14.367], [7.663, 7.483, 13.35], [4.38, 7.78, 13.811], [7.048, 3.618, 14.187]]}, "structure_after_r2SCAN": {"cell_angstrom": [10.5, 10.5, 28.0], "elements": "Si Si Si O O Si O Si O O O O O Si O Si O Si O O O Si O O Si O O O O O Si Si Si O Si Si O Si O O O O Si O Si O O O O O Si Si O O O Si Si O O O Si O O Si O O O O O O O O Hf O O O Hf O O O O O O O O O O O Hf Hf O O O O Hf O Hf Hf Hf Hf Hf O O O O Hf O Hf O Hf Hf O O O O Hf O O Hf O Hf Hf Hf O O Hf Hf O Hf Hf O O O O Hf O O O O O O O O O Hg O Hg O O Hg Hg O", "tags": "10000010011110101010001000001111110011000001101000111111111011110110100012221221221222211111122111212121121212221121112221122111221221211122122111111111", "positions_angstrom": [[4.915, 4.433, 10.951], [4.351, 6.326, 8.959], [2.448, 8.462, 8.11], [2.838, 4.144, 6.27], [7.627, 9.33, 5.412], [5.653, 1.527, 7.859], [5.159, 0.768, 9.155], [7.677, 0.293, 6.106], [6.146, 0.677, 6.54], [9.187, 5.225, 14.528], [4.974, 4.169, 12.51], [4.224, 5.901, 10.542], [5.756, 7.736, 12.238], [7.079, 5.138, 6.212], [7.304, 9.565, 10.865], [1.261, 4.443, 6.52], [1.263, 3.442, 10.458], [0.442, 7.311, 6.46], [4.57, 9.728, 11.03], [1.574, 8.473, 6.726], [0.241, 3.421, 5.718], [9.214, 2.897, 6.035], [8.162, 5.08, 12.22], [8.537, 1.519, 5.376], [8.112, 7.9, 6.042], [5.745, 7.101, 8.8], [7.882, 7.853, 7.663], [10.353, 6.924, 7.911], [9.239, 4.098, 9.934], [9.462, 0.122, 12.124], [0.1, 7.503, 9.467], [8.878, 10.045, 10.715], [7.977, 4.886, 10.632], [0.369, 6.055, 10.207], [7.291, 6.694, 8.652], [4.309, 4.074, 6.948], [6.254, 10.056, 13.207], [6.77, 0.348, 14.578], [3.362, 9.729, 8.458], [4.557, 2.524, 7.261], [8.149, 4.062, 5.651], [8.451, 0.153, 7.524], [8.473, 1.536, 8.393], [9.632, 8.664, 10.17], [3.884, 0.041, 9.769], [7.405, 5.312, 7.804], [1.483, 8.334, 9.396], [3.285, 7.091, 8.024], [7.002, 2.208, 8.462], [9.685, 7.836, 5.608], [5.985, 9.34, 11.791], [8.415, 4.175, 13.587], [8.034, 6.43, 10.044], [3.938, 3.255, 10.387], [9.091, 2.814, 12.963], [9.478, 1.262, 13.338], [1.759, 2.342, 13.845], [8.986, 0.899, 9.798], [0.519, 1.258, 13.883], [4.376, 4.826, 8.383], [2.569, 2.527, 10.832], [6.462, 4.347, 10.36], [2.514, 2.248, 12.404], [0.326, 4.497, 9.641], [0.984, 4.418, 8.139], [2.672, 1.039, 10.157], [3.012, 2.1, 14.863], [9.368, 2.627, 7.633], [6.856, 9.885, 15.905], [7.318, 6.586, 5.478], [1.026, 5.926, 5.882], [5.529, 4.662, 6.023], [0.36, 10.427, 18.046], [3.364, 6.89, 20.407], [5.851, 1.644, 22.166], [3.364, 10.389, 20.409], [5.104, 3.43, 14.344], [5.893, 6.89, 20.209], [0.646, 6.886, 20.23], [4.849, 5.154, 18.535], [5.85, 5.141, 22.163], [3.052, 1.636, 22.227], [4.615, 1.723, 18.576], [8.291, 8.638, 22.229], [0.606, 5.136, 22.186], [5.851, 8.646, 22.159], [8.62, 3.383, 20.415], [9.854, 3.504, 16.534], [5.975, 10.366, 17.975], [3.432, 8.47, 16.886], [4.73, 8.562, 18.571], [4.984, 3.355, 16.525], [1.111, 3.779, 14.077], [5.893, 10.397, 20.205], [1.903, 6.887, 21.81], [5.696, 1.52, 14.701], [0.704, 7.102, 18.153], [8.963, 5.285, 16.586], [9.738, 1.635, 20.71], [6.218, 3.241, 18.168], [7.144, 10.388, 21.794], [8.93, 8.446, 14.458], [0.647, 10.388, 20.229], [3.904, 4.982, 14.833], [1.663, 1.338, 17.458], [1.902, 3.386, 21.809], [7.503, 6.845, 16.385], [9.735, 5.135, 20.712], [7.207, 8.725, 18.139], [7.144, 6.888, 21.796], [1.902, 10.387, 21.81], [8.62, 10.386, 20.413], [9.813, 8.613, 18.586], [1.792, 8.922, 17.941], [5.895, 3.386, 20.207], [0.549, 3.201, 17.998], [2.821, 8.487, 15.013], [7.084, 1.523, 17.888], [7.143, 3.384, 21.796], [3.051, 8.637, 22.226], [4.482, 5.14, 20.69], [3.71, 5.154, 16.78], [6.205, 6.865, 18.015], [0.648, 3.381, 20.227], [3.366, 3.388, 20.411], [8.593, 8.643, 16.584], [3.46, 1.796, 16.837], [2.369, 6.557, 17.249], [4.481, 8.641, 20.688], [4.483, 1.639, 20.69], [2.44, 3.691, 17.372], [0.607, 8.638, 22.187], [8.29, 5.134, 22.227], [-0.257, 5.2, 18.463], [9.736, 8.637, 20.712], [7.39, 4.864, 17.897], [9.932, 1.638, 18.664], [4.251, 10.397, 16.774], [0.607, 1.639, 22.187], [8.293, 1.634, 22.228], [10.061, 7.025, 16.535], [8.621, 6.887, 20.417], [3.05, 5.139, 22.225], [1.828, 7.371, 12.589], [1.648, 5.496, 13.289], [4.845, 6.957, 16.568], [0.266, 8.07, 13.676], [9.888, 10.11, 16.417], [8.294, 0.831, 14.327], [7.449, 7.323, 13.552], [4.044, 7.896, 13.541], [7.021, 3.935, 14.367]]}, "run_times": ["melt and quench of 2 cells with the learned potential PET-MAD, 64 runs (152 atoms): 1,968 to 5,319 s each on 4 vCPUs (AMD EPYC, Intel Xeon).", "r²SCAN relaxation, 122 runs (152 atoms): 125 to 1,780 s each on 16 vCPUs (AMD EPYC, Intel Xeon).", "HSE06 single point, 4 runs (152 atoms): 335 to 426 s each on 16 vCPUs (AMD EPYC)."]}